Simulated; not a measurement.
{"subject": "Diffusion of one Mo adatom on W(110) with Ru in a quarter of its top layer", "series": ["Adatoms on W(110) with Ru in a quarter of its top layer, in which the adatom changes", "Mo adatoms on W(110), with a solute in a quarter of its top layer, in which the solute changes"], "substrate": "The cell has Ru₄W₆₀ and one adatom, in 10.95 × 10.95 Å at 109°, and is 22.2 Å high. It was cut from the bcc crystal (a = 3.162 Å in r²SCAN+rVV10), with close-packed rows along x, and its lowest 32 atoms are held. The added element's arrangement is a chosen model, p(2×2), and wasn't compared with others, such as mixed, clustered or misfitted ones. The clean slab was relaxed in each semilocal method, also from one random shake, which found nothing lower by over 0.02 eV. No other reconstruction was tried, whatever the real face does.", "method": {"r²SCAN+rVV10": "Plane-wave PAW in the DFT code, with a cutoff of 450 eV (the middle of a smooth one), 3 × 3 k-points centred on Γ, Gaussian smearing of 0.15 eV extrapolated to zero, and a dipole correction. Sites and saddles were run without spin, unless a test of each found a lower magnetic state. Each site and saddle is converged to 0.03 eV/Å on DFT's own forces, and each saddle's DFT curvature along its path is negative or nearly zero, unless a doubt says otherwise. Forces had an SCF tolerance of 1e-6 eV an atom, which is looser than the default. Each energy had the default, and the program's search for lower electronic states.", "PBEsol": "Converged in the same way at its own lattice constant (-0.2%), with a cutoff of 420 eV. Its points began at r²SCAN+rVV10's, and it had no search of its own for other sites or paths.", "RPBE": "Converged in the same way at its own lattice constant (+1.1%), with a cutoff of 420 eV. r²SCAN+rVV10's points didn't give its barriers, so it had a search of its own, from those paths.", "search": "The learned potential PET-MAD-S v1.6.0 and then PET-OMat-S v1.0.0, corrected to this case's 18 r²SCAN+rVV10 points, proposed the structures. From 14 unlike places it found 2 sites and traced 5 paths between sites, and 6 exchanges with one surface atom, of which DFT followed the lowest if it came within about 0.6 eV of the hops. Every energy here is DFT's, but which sites a saddle joins, and the stability of each point in other directions, rest on that corrected potential. An exchange that DFT didn't follow can still end far below the adatom's lowest site.", "left_out": "The energies have no zero-point or thermal part, and no spin–orbit coupling. The cell is neutral, and the surface has no defects but those named."}, "known_errors": ["No measurement on a strained, capped, alloyed or partly covered metal was compared. Against 87 measured barriers on flat faces, mostly of metals, r²SCAN+rVV10's median error is 26% (0.08 eV), more often too high than too low, which misses our mark of 20%. Between cases that share an adatom or a substrate and differ by over 0.1 eV, it has the right order in 169 of 186 pairs, with a mean error of 47% of the mean difference. The measurements have errors too, and those of different laboratories sometimes differ severalfold. On the 67 that all three have, the median errors are 25% in r²SCAN+rVV10, 26% in PBEsol and 19% in RPBE.", "Against 26 measured adsorption energies of metal atoms, nearly all on metals, r²SCAN+rVV10's median error is 26% (0.53 eV; always guessing the measured median gives 15%), and it binds too strongly in 21. That misses our mark of 10%.", "A harder search from other starts, begun on another potential, was made for 24 random cases of this sort. It changed none of 31 barriers by over 0.03 eV, and 2 more had a value in only one of the searches. Rearranged structures are only met by chance, and it met one over 0.1 eV below the usual search's lowest in 1 of those cases. In one its lowest site was 1.6 eV (20%) higher.", "In 15 random cases on flat metals, two more layers with a finer k-mesh and more vacuum changed barriers by a mean of 0.01 eV (2% of their mean size) and at most 0.03 eV, and adsorption energies by a mean of 0.04 eV (1% or less of their mean size) and at most 0.14 eV. In 1 case the larger cell gave no barrier. In one more the two cells' lowest sites were unlike structures, 2.8 eV apart.", "In 11 random cases on flat metals, a wider cell changed barriers by a mean of 0.01 eV (3% of their mean size) and at most 0.07 eV, and adsorption energies by a mean of 0.04 eV (1% of their mean size) and at most 0.11 eV. In one more the two cells' lowest sites were unlike structures, 1.1 eV apart."], "meanings": "An adsorption energy is from the clean slab and the free atom, and is negative where the atom binds. A barrier for hopping is the highest saddle on the lowest route that was found from the adatom's lowest site to a copy of it, less that site's energy. A structure counts as rearranged, and not as a site, if an atom of the slab has left its place, or if the adatom lies over 2 Å below where it would touch the slab from above (by covalent radii).", "energies_eV": {"barrier for hopping, in the easiest direction": {"r²SCAN+rVV10": 1.019, "PBEsol": 1.064, "RPBE": 0.958}, "adsorption energy": {"r²SCAN+rVV10": -5.109, "PBEsol": -6.168, "RPBE": -4.924}}, "agreement_between_methods": ["The barrier for hopping spans 0.106 eV among these 3 methods, or 10% of their mean size.", "The adsorption energy spans 1.244 eV among these 3 methods, or 23% of their mean size.", "They agree on the sign of each energy that more than one of them gives."], "rates_per_second": {"about": "At 25, 100, 250 and 400 °C, for crossing one copy of that saddle from the site that its barrier counts from, by transition-state theory with no tunnelling or recrossing. Every method takes r²SCAN+rVV10's prefactors, which treat the adatom alone, on a held slab, as a quantum harmonic oscillator. The prefactors haven't been checked against measurements, and an error of 0.1 eV in a barrier changes a rate 49-fold at 25 °C and 5.6-fold at 400 °C.", "hopping, in the easiest direction": {"prefactor": "2.6e12, 2.6e12, 2.6e12, 2.6e12 (from vibrations of 2.8, 4.3 and 6.8 THz at the site, and 4.2 and 7.5 THz across the saddle)", "r²SCAN+rVV10": "1.5e-5, 4.5e-2, 4.0e2, 6.1e4", "PBEsol": "2.7e-6, 1.1e-2, 1.5e2, 2.8e4", "RPBE": "1.7e-4, 3.0e-1, 1.5e3, 1.7e5", "fastest_over_slowest": "62, 27, 10, 6.2"}}, "routes_in_r²SCAN+rVV10": {"barrier for hopping, in the easiest direction": "Routes of this height span the whole plane. On the corrected potential one of them has 2 moves, of 3.1 and 2.4 Å, and advances by (-5.5, 0.0) Å."}, "sites_and_saddles_in_r²SCAN+rVV10": {"lowest site": {"place": "a long bridge (the lattice's own site)", "nearest_neighbours_A": "1 Ru at 2.36, 1 W at 2.48, 2 W at 2.68", "height_over_the_clean_slab's_outermost_atom_A": 1.62, "most_displaced_atom_of_the_slab": "Ru, by 0.25 Å", "adatom's_Bader_charge_e": 0.05, "adatom's_Hirshfeld_moment_muB": 0.0, "change_in_the_work_function_eV": -0.46, "atoms_around_the_adatom_A": "Mo 0.00 0.00 0.00; Ru -0.96 -1.36 -1.67; W 1.08 1.53 -1.63; W -1.65 1.43 -1.56; W 1.90 -1.08 -1.56; W 0.09 0.12 -3.77; W 0.09 -3.77 -1.61; W -3.59 -1.17 -1.62"}, "saddle of the hop": {"energy_over_the_lowest_site_eV": 1.019, "place": "a short bridge", "nearest_neighbours_A": "1 W at 2.33, 1 W at 2.39", "height_over_the_clean_slab's_outermost_atom_A": 1.85, "most_displaced_atom_of_the_slab": "W, by 0.10 Å", "adatom's_Bader_charge_e": 0.01, "adatom's_Hirshfeld_moment_muB": 0.0, "change_in_the_work_function_eV": -0.47, "adatom's_rough_share_of_the_motion_along_the_path": 0.92, "atoms_around_the_adatom_A": "Mo 0.00 0.00 0.00; W -0.55 1.33 -1.84; W 0.40 -1.41 -1.88; Ru 2.22 1.21 -1.90; W -2.29 -1.27 -1.77; W 3.12 -1.35 -1.80; Ru -3.33 1.30 -1.94"}, "other site 1": {"energy_over_the_lowest_site_eV": -0.003, "place": "0.3 Å from a long bridge (the lattice's own site)", "nearest_neighbours_A": "2 W at 2.40, 1 Ru at 2.67", "height_over_the_clean_slab's_outermost_atom_A": 1.78, "most_displaced_atom_of_the_slab": "Ru, by 0.14 Å", "adatom's_Bader_charge_e": 0.03, "adatom's_Hirshfeld_moment_muB": 0.0, "change_in_the_work_function_eV": -0.48, "atoms_around_the_adatom_A": "Mo 0.00 0.00 0.00; W -1.20 -1.10 -1.77; W 0.63 1.50 -1.77; Ru 1.62 -1.15 -1.78; W -2.08 1.47 -1.74; W -0.27 0.19 -3.97; W -0.27 -3.69 -1.80; W 3.39 1.49 -1.80"}}, "in_the_other_searches": {"RPBE": {"lowest site": {"place": "0.3 Å from a long bridge (the lattice's own site)", "nearest_neighbours_A": "2 W at 2.42, 1 Ru at 2.73", "size_of_the_adatom's_moment_muB": 0.0}, "saddle of the easiest hop": {"place": "a short bridge", "nearest_neighbours_A": "1 W at 2.36, 1 W at 2.41", "size_of_the_adatom's_moment_muB": 0.0}}}, "clean_surface": {"work_function_eV": {"r²SCAN+rVV10": 4.9, "PBEsol": 4.85, "RPBE": 4.6}, "top_layer's_d_band_centre_from_the_Fermi_level_eV": {"r²SCAN+rVV10": {"Ru": -1.54, "W": -0.11}}}, "free_atom": {"moment_muB": {"r²SCAN+rVV10": 6.0, "PBEsol": 6.0, "RPBE": 6.0}}, "run_times": ["r²SCAN+rVV10 relaxation of a bulk metal in the DFT code (1 atoms): 9 s on 8 vCPUs (AMD EPYC).", "r²SCAN+rVV10 relaxation of a clean slab (64 atoms): 414 s on 16 vCPUs (AMD EPYC).", "search for sites and paths on the learned potential PET-MAD-S v1.6.0 (65 atoms): 294 s on 8 vCPUs (AMD EPYC).", "r²SCAN+rVV10 single points that steer the search in the DFT code, 6 runs (65 atoms): 36 to 624 s each on 16 vCPUs (AMD EPYC, Intel Xeon).", "search for sites and paths on the learned potential PET-OMat-S v1.0.0, corrected to the DFT points so far, 6 runs (65 atoms): 108 to 407 s each on 8 vCPUs (AMD EPYC, Intel Xeon).", "r²SCAN+rVV10 points that settle a minimum, and its search for lower states, in the DFT code, 2 runs (65 atoms): 485 to 761 s each on 16 vCPUs (AMD EPYC).", "r²SCAN+rVV10 points that settle a saddle, and its search for lower states, in the DFT code (65 atoms): 968 s on 16 vCPUs (Intel Xeon 6975P-C).", "r²SCAN+rVV10 single point of a clean slab, with the search for lower states, in the DFT code (64 atoms): 880 s on 16 vCPUs (Intel Xeon).", "r²SCAN+rVV10 states of a free atom in the DFT code (1 atoms): 25 s on 8 vCPUs (AMD EPYC).", "r²SCAN+rVV10 single points for the adatom's vibrations in the DFT code, 2 runs (65 atoms): 344 to 375 s each on 16 vCPUs (AMD EPYC, Intel Xeon).", "PBEsol relaxation of a bulk metal in the DFT code (1 atoms): 8 s on 8 vCPUs (AMD EPYC).", "PBEsol relaxation of a clean slab, 2 runs (64 atoms): 58 to 376 s each on 16 vCPUs (AMD EPYC, Intel Xeon).", "PBEsol single point of a clean slab, with the search for lower states, in the DFT code (64 atoms): 487 s on 16 vCPUs (AMD EPYC 9755).", "PBEsol states of a free atom in the DFT code (1 atoms): 10 s on 8 vCPUs (AMD EPYC).", "PBEsol points that settle a minimum, and its search for lower states, in the DFT code, 2 runs (65 atoms): 274 to 811 s each on 16 vCPUs (AMD EPYC, Intel Xeon).", "PBEsol points that settle a saddle, and its search for lower states, in the DFT code (65 atoms): 446 s on 16 vCPUs (AMD EPYC 9755).", "RPBE relaxation of a bulk metal in the DFT code (1 atoms): 7 s on 8 vCPUs (AMD EPYC).", "RPBE relaxation of a clean slab, 2 runs (64 atoms): 75 to 306 s each on 16 vCPUs (AMD EPYC, Intel Xeon).", "RPBE single point of a clean slab, with the search for lower states, in the DFT code (64 atoms): 304 s on 16 vCPUs (AMD EPYC).", "RPBE states of a free atom in the DFT code (1 atoms): 9 s on 8 vCPUs (AMD EPYC).", "RPBE points that settle a minimum, and its search for lower states, in the DFT code, 2 runs (65 atoms): 313 to 332 s each on 16 vCPUs (AMD EPYC, Intel Xeon).", "RPBE points that settle a saddle, and its search for lower states, in the DFT code (65 atoms): 360 s on 16 vCPUs (AMD EPYC).", "RPBE single points that steer the search in the DFT code, 2 runs (65 atoms): 83 to 232 s each on 16 vCPUs (AMD EPYC, AMD EPYC 9755)."]}